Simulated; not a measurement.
{"formula": "RaB2H6", "space_group": "R3m", "property": "one free layer's structure and bands, and the energy to peel it off the crystal", "method": {"name": "r²SCAN+rVV10, with HSE06 for the gap that is marked so", "program": "dft", "known_error": "In our tests its exfoliation energies lay within the wide scatter of measurements for three crystals and 35% under the one measurement for a fourth, the gaps of 11 monolayers were on average a fifth narrower than tunnelling spectra give on a substrate (which itself narrows them), and the ionisation energies of three dichalcogenides were within 0.15 eV of the usual values on a substrate, so that with the narrow gaps their affinities came out 0.4 to 0.6 eV too large, while wide-gap BN's ionisation energy was 1.5 eV too small. Those tests were all without HSE06."}, "notes": ["The layer's other figures leave out spin–orbit coupling.", "The shortest contact between the crystal's layers is H–H.", "The layer was relaxed with about 14 Å of vacuum between its images, keeping its symmetry, and wasn't tested for distortions or unstable vibrations. Its cell is converged to about 0.3% by its stress, with any steps made between relaxations in fixed cells.", "The space group and the ground state are the bulk crystal's, as are the sizes of the errors in the later notes, though their warnings about the method hold for the layer too.", "The remaining notes are on the crystal's structure and ground state.", "Nearly all the compounds of Ra from which the hull is built are copies of like elements' compounds, so a missing competing phase is likelier than usual.", "The gap in r²SCAN+rVV10 is typically 20 to 30% too narrow, by our tests."], "caution": "Some of these results are doubtful; see the notes after them.", "structure": {"free_layer": {"layer_group_in_its_standard_setting": "p-6m2", "cell": {"a": 4.998, "b": 4.998, "gamma": 120.0}, "columns": ["element", "x", "y", "height_Å"], "atoms": [["Ra", 0.6667, 0.3333, 0.0], ["B", 0.0, 0.0, -0.91], ["B", 0.0, 0.0, 0.91], ["H", 0.1312, 0.2623, -1.399], ["H", 0.1312, 0.8688, -1.399], ["H", 0.7377, 0.8688, -1.399], ["H", 0.1312, 0.2623, 1.399], ["H", 0.1312, 0.8688, 1.399], ["H", 0.7377, 0.8688, 1.399]], "relaxed_in": "r²SCAN+rVV10"}, "bulk_crystal": {"cell": {"a": 5.067, "c": 14.058}, "sites": [["Ra", "3a", 0, 0, 0], ["B", "3a", 0, 0, 0.2583], ["B", "3a", 0, 0, 0.3859], ["H", "9b", 0.129, 0.871, 0.4214], ["H", "9b", 0.1296, 0.8704, 0.2245]], "relaxed_in": "r²SCAN+rVV10", "starting_structure": "a guess, made by putting other elements into another crystal's structure, with its cell estimated from like compounds, by learned potentials and a fit to DFT's volumes"}}, "values": {"exfoliation_energy_meV_per_Å2": 15.8, "exfoliation_energy_meV_per_atom": 39, "layer_band_gap_eV": 4.72, "layer_gap_is_direct": true, "layer_valence_top_at": "K", "layer_conduction_bottom_at": "K", "layer_band_gap_hse06_eV": 5.46, "layer_band_gap_with_spin_orbit_eV": 4.65, "layer_ionisation_energy_eV": 6.45, "layer_electron_affinity_eV": 1.73, "layer_magnetic_order": "none", "layer_thickness_between_outermost_nuclei_Å": 2.8, "layer_strain_when_freed_percent": -1.4, "layer_spacing_in_the_crystal_Å": 4.69, "shortest_contact_between_layers_Å": 2.48}, "ground_state": {"method": "r²SCAN+rVV10", "program": "dft", "energy_above_hull_meV_per_atom": 32, "magnetic_order": "none"}, "notes_on_the_results": {"notes": ["Where the edges lie is less sure than the gap, since other valleys may come close.", "In HSE06, by the DFT code, at the same positions and without spin–orbit coupling, the layer's gap is 5.46 eV, direct or nearly so. The crystal's gap in HSE06 is 4.81 eV.", "In the DFT code's r²SCAN+rVV10, the layer's gap is 4.65 eV with spin–orbit coupling and 4.72 eV without."]}, "run_times": {"this_property": ["r²SCAN+rVV10 single point, 8 runs (9 atoms): from 10 s to 29 s (both of those: 150 k-points) on 4 vCPUs, summing to 2.7 min.", "r²SCAN+rVV10 relaxation in a fixed cell, 4 runs (9 atoms): from 37 s (25 k-points, cell with vacuum, 4 steps) to 2.1 min (150 k-points, 7 steps) on 4 vCPUs, summing to 4.5 min.", "r²SCAN+rVV10 single point with band energies, 4 runs (9 atoms, 25 k-points, cell with vacuum): from 15 s (bands at 20 k-points) to 28 s (bands at 45 k-points) on 4 vCPUs, summing to 85 s.", "HSE06 single point with band energies, 2 runs (9 atoms): 11 s (32 k-points, bands at 2 k-points, cell with vacuum) and 12 s (4×4×4 k-mesh, bands at 3 k-points) on 16 vCPUs.", "r²SCAN+rVV10+SOC single point with band energies (9 atoms, 32 k-points, bands at 10 k-points, cell with vacuum): 12 s on 16 vCPUs (AMD EPYC).", "Together these used 44 vCPU-minutes."]}}